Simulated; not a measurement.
{"formula": "CaAl4O7", "space_group": "C2/c", "property": "point defect", "of": {"defect": "La on Ca's site"}, "method": {"name": "HSE06 supercell at one k-point, with the atoms held where r²SCAN left them after a search in PBEsol, and corrected for its size", "program": "VASP 6.6.1, with our DFT code for the band gap and the permittivities, and pydefect 0.10.1 for the correction", "known_error": "Twenty donors' levels were 0.13 eV from measured ones on average, but the eight deeper than 0.1 eV were 0.3 off and the worst 1.2."}, "notes": ["Charges from +1 to −1 were calculated, in a supercell of 96 atoms whose images lie 10.4 Å apart. There, at one mean-value k-point, away from Γ, VASP relaxed nine defect structures with PBEsol, and then, with r²SCAN, the best at each charge that the defect held. A relaxation stops, often at its first step in the second functional, once it is predicted to gain under 4 meV more in the first or 8 meV in the second, and that gain is counted. One that runs out of steps may have up to 50 meV left. The size correction (after Kumagai and Oba) uses a static permittivity of 6.2 to 13.5 by axis.", "Only the nearest neighbours are listed, so longer bonds may be left out.", "The remaining notes are on the crystal's structure and ground state.", "The gap in r²SCAN is typically 20 to 30% too narrow, by our tests."], "caution": "Some of these results are doubtful; see the notes after them.", "values": {"host_band_gap_eV": 5.83, "stable_charges": null, "transition_levels": [{"charges": "+1/0", "above_valence_band_eV": null, "below_conduction_band_eV": null}]}, "structure": {"cell": {"a": 12.855, "b": 8.876, "c": 5.449, "beta": 106.51}, "sites": [["Ca", "4e", 0, 0.1937, 0.25], ["Al", "8f", 0.1204, 0.4405, 0.7442], ["Al", "8f", 0.1632, 0.0861, 0.8038], ["O", "4e", 0, 0.4681, 0.25], ["O", "8f", 0.1152, 0.0532, 0.0689], ["O", "8f", 0.1185, 0.2549, 0.6489], ["O", "8f", 0.1929, 0.4436, 0.0808]], "relaxed_in": "r²SCAN", "starting_structure": "a measured one from the Crystallography Open Database"}, "ground_state": {"method": "r²SCAN", "program": "our DFT code", "energy_above_hull_meV_per_atom": 3, "magnetic_order": "none"}, "notes_on_the_results": {"notes": ["VASP then ran HSE06 on two of the defect's structures and on the perfect cell, with the atoms held. Those are the states that were stable in r²SCAN or might become so, and the hybrid hasn't tested any other charge. The valence-band top is the perfect cell's highest level, moved by r²SCAN's step from its k-point to the true top, and the gap of 5.8 eV is HSE06's by our DFT code.", "The study in r²SCAN has these doubts. At a charge of 0 the electron settles on La, whose empty 4f levels r²SCAN puts too low, so that charge's energy and levels aren't settled. The hybrid ran only on its structures, so a level beside a charge of 0 isn't settled here either.", "As the Fermi level rises through the gap, the defect's charge seems to go from +1 to 0. (+1/0) isn't settled: at a charge of 0, the study in r²SCAN, with self-interaction taken out, traps its electron, and the hybrid binds it less than that study does, and by under 0.6 eV if at all, on a structure from that study. It isn't known whether the defect can turn negative.", "Counting from the valence-band top, the study from r²SCAN's energies, in the same gap, has (+1/0) at 4.76 eV. That study's energy at a charge of 0 isn't plain r²SCAN's, whose self-interaction tends to spread a carrier. The trapped electron's energy is taken from its orbital, as calculated in the same structure without that carrier. Not all of that study's levels are settled.", "At a charge of +1, it has 7 O at 2.40 to 2.75 Å, where Ca had 7 O at 2.34 to 2.92 Å.", "With self-interaction taken out, the study in r²SCAN traps an electron 1.06 eV from the conduction-band bottom, at a charge of 0. Methods can differ by half an eV or more on such a carrier, even on one structure.", "Where La has a partly filled d or f shell, its levels are less sure, since its structures and spins are r²SCAN's, and a hybrid too can misplace such a shell. At a charge of −1 the extra electrons spread widely from each of the search's usual starting structures that settled in PBEsol, whose conduction band lies too low. So four distorted starting structures were relaxed again at a k-point where that band lies 0.84 eV higher. The lowest structure that kept those electrons localised was relaxed in r²SCAN at the usual k-point, and kept them there too.", "These further numbers aren't settled. A state at a charge of 0 isn't counted, since a carrier is bound less than in r²SCAN with its self-interaction taken out. If it is counted, then by HSE06's own states, at +1 and 0, (+1/0) lies 0.78 eV inside the conduction band.", "No starting structure put a second electron into the first one's distortion, so a state with two may lie lower than any here, which would deepen its level or add one.", "HSE06 often makes so wide a gap too narrow, by a few tenths of an eV or, in the widest, by over 2 eV, so levels may lie further from one edge or both than is given, and one just inside the true gap may be missed."]}, "run_times": {"this_property": ["Our DFT code, r²SCAN single point (24 atoms, 36 k-points): 13 s on 4 vCPUs (AMD EPYC).", "Our DFT code, HSE06 single point (24 atoms, 30 k-points): 58 s on 16 vCPUs (AMD EPYC).", "Our DFT code, r²SCAN single point with band energies (24 atoms, 60 k-points, bands at 4 k-points): 16 s on 4 vCPUs (AMD EPYC).", "Our DFT code, r²SCAN DFPT Γ-point phonons, permittivity and Born charges with their ground state (24 atoms, 36 k-points, further k-points of its own for the field's response): 36 s on 16 vCPUs (AMD EPYC).", "pydefect, finite-size charge corrections, 14 runs: 2 to 3 s each on 4 vCPUs, summing to 34 s.", "Its runs, timed or not, include those on the perfect crystal, and the semilocal search for the defect's structures."]}}